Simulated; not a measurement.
{"formula": "Rb5OIBr2", "space_group": "Immm", "property": "orbital make-up of the electronic states", "method": {"name": "r²SCAN+rVV10, with Löwdin's projections of the states", "program": "our DFT code", "known_error": "In our tests on 61 crystals, our DFT code and VASP agreed within 0.05 eV on a centre and 1 point on a share nine times in ten, but another choice of orbitals often changes a share by 10 to 60% of itself, and typically moves a centre by 0.1 eV, or by 0.3 for an early metal's d and 0.7 for a metal's p."}, "notes": ["Our DFT code projects the states on free atoms' orbitals, made orthogonal by Löwdin's method, and our own script averages over energy, so counts and shares are approximate.", "A shell's centre is the mean energy of the middle 80% of its filled states, over all its element's atoms, and its marks are the means around their 10% and 90% points. Its count includes its share of the bonds, so a formally empty shell has one too.", "What a shell has below the lowest energy that is counted, as in the 2s bands of N, O and F, is left out, so its count can be short.", "Energies are from the valence-band top, and states are counted down to −12 eV, or −17 for Rb 4p. A shell may have gaps between its marks, so its centre is a mean and needn't be a level. Weight in a distant band can pull a mark far out, and the centre too.", "The shares of the highest filled and the lowest empty state are means over any states that are degenerate with them. Those within 0.3 eV can differ, since a flatter band nearby can outweigh that state.", "These states are calculated without spin–orbit coupling, which would split Br 4p, I 5p and Rb 4p.", "The remaining notes are on the crystal's structure and ground state.", "The gap in r²SCAN+rVV10 is typically 20 to 30% too narrow, by our tests."], "caution": "Some of these results are doubtful; see the notes after them.", "structure": {"cell": {"a": 5.365, "b": 7.845, "c": 16.227}, "sites": [["Rb", "2a", 0, 0, 0], ["Rb", "8l", 0, 0.2652, 0.3777], ["O", "2b", 0, 0.5, 0.5], ["I", "2d", 0.5, 0, 0.5], ["Br", "4i", 0, 0, 0.2085]], "relaxed_in": "r²SCAN+rVV10", "starting_structure": "a calculated one from the Alexandria database"}, "values": {"filled_shells": {"Rb 4p": {"electrons_per_atom": 6.0, "centre_eV": -11.95, "lower_mark_eV": -12.3, "upper_mark_eV": -11.2}, "O 2p": {"electrons_per_atom": 5.4, "centre_eV": -0.66, "lower_mark_eV": -0.9, "upper_mark_eV": -0.3}, "I 5p": {"electrons_per_atom": 5.7, "centre_eV": -3.71, "lower_mark_eV": -4.0, "upper_mark_eV": -3.6}, "Br 4p": {"electrons_per_atom": 5.7, "centre_eV": -3.89, "lower_mark_eV": -4.1, "upper_mark_eV": -3.7}}, "shares_within_0.3_eV_of_the_valence_band_top_percent": {"O 2p": 92, "the rest": 8}, "shares_within_0.3_eV_of_the_conduction_band_bottom_percent": {"Br 4p": 1, "I 5p": 1, "O 2p": 1, "the rest": 98}, "shares_of_the_highest_filled_state_percent": {"O 2p": 93, "the rest": 7}, "shares_of_the_lowest_empty_state_percent": {"the rest": 100}}, "ground_state": {"method": "r²SCAN+rVV10", "program": "our DFT code", "energy_above_hull_meV_per_atom": 14, "magnetic_order": "none"}, "notes_on_the_results": {"notes": ["The highest energy at which Rb 4p holds most of the states is −10.63 eV, and the next band begins 6.40 eV above that.", "The rest of the states lies in shells that aren't named, such as most elements' outer s, or in no orbital, as between the atoms. At the conduction-band bottom it is so large that the named shells are a poor description. Most metals' empty p shells aren't projected on, so their neighbours' counts and shares take in part of that weight."]}, "run_times": {"this_property": ["Our DFT code, r²SCAN+rVV10 single point with density of states (9 atoms, 5×5×5 k-mesh, 11×11×11 k-mesh for the density of states): 42 s on 16 vCPUs (Intel Xeon)."]}}